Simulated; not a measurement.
{"formula": "SrCa2(PO4)2", "space_group": "R-3m", "property": "Seebeck coefficient against doping and temperature", "of": {"carriers": "electrons"}, "method": {"name": "Boltzmann equation at a constant relaxation time, on r²SCAN's bands with spin–orbit coupling", "program": "The DFT code and BoltzTraP2 26.3.1", "known_error": "In our only tests with gaps over 1 eV in r²SCAN, on three oxides and TiCoSb, whose gaps reach 2.2 eV, it fell short of all 14 measured coefficients, typically by a third."}, "notes": ["BoltzTraP2 interpolated the bands from 73 k-points that symmetry leaves distinct, and misses further points near the edges by about 1 meV.", "Each mass is that of one parabolic band with as many electrons and the same conductivity or Seebeck coefficient.", "The values without an axis are for grains of all orientations side by side.", "While one sign of carrier conducts, the coefficient depends on how the relaxation time changes with energy, and not on its length. The second set of values has scattering in proportion to the density of states, which in doped crystals missed measurements by more, nearly always falling short, and sometimes had the wrong sign.", "Doping only moves the Fermi level in the static crystal's bands, which is crude at 10²¹ per cm³. Phonon drag and polarons are left out, and whether the crystal can be so doped or so heated isn't calculated.", "The remaining notes are on the crystal's structure and ground state.", "The gap in r²SCAN is typically 20 to 30% too narrow, by our tests."], "caution": "Some of these results are doubtful; see the notes after them.", "structure": {"cell": {"a": 5.281, "c": 19.035}, "sites": [["Sr", "3a", 0, 0, 0], ["Ca", "6c", 0, 0, 0.2051], ["P", "6c", 0, 0, 0.408], ["O", "6c", 0, 0, 0.3272], ["O", "18h", 0.1587, 0.8413, 0.5643]], "relaxed_in": "r²SCAN", "starting_structure": "a calculated one, made by putting other elements into a structure from the Materials Project or the Crystallography Open Database and relaxing it with the learned potential PET-OMat"}, "values": {"net_doping_per_cm3": [1e+18, 1e+19, 1e+20, 1e+21], "seebeck_coefficient_microvolt_per_K": {"300 K": [-625, -426, -231, -70], "600 K": [-704, -505, -308, -126], "900 K": [-751, -553, -356, -168]}, "seebeck_coefficient_with_scattering_by_density_of_states_microvolt_per_K": {"300 K": [-590, -393, -201, -47], "600 K": [-665, -467, -270, -89], "900 K": [-708, -510, -312, -125]}, "seebeck_coefficient_by_axis_microvolt_per_K": {"a": {"300 K": [-635, -437, -241, -77], "600 K": [-716, -518, -321, -138], "900 K": [-766, -568, -370, -181]}, "c": {"300 K": [-609, -411, -217, -57], "600 K": [-680, -482, -285, -99], "900 K": [-719, -520, -322, -130]}}, "conductivity_over_relaxation_time_1e18_per_ohm_m_s": {"300 K": [0.017, 0.17, 1.8, 18], "600 K": [0.018, 0.18, 1.8, 18], "900 K": [0.018, 0.18, 1.8, 17]}, "conductivity_over_relaxation_time_by_axis_1e18_per_ohm_m_s": {"a": {"300 K": [0.016, 0.16, 1.6, 19], "600 K": [0.018, 0.18, 1.8, 19], "900 K": [0.018, 0.18, 1.8, 19]}, "c": {"300 K": [0.021, 0.21, 2.1, 18], "600 K": [0.019, 0.19, 1.8, 16], "900 K": [0.016, 0.16, 1.6, 14]}}, "fermi_level_above_the_conduction_band_bottom_eV": {"300 K": [-0.12, -0.06, 0.0, 0.13], "600 K": [-0.3, -0.18, -0.05, 0.12], "900 K": [-0.49, -0.31, -0.13, 0.09]}, "conductivity_mass_in_electron_masses": {"300 K": [1.6, 1.6, 1.6, 1.5], "600 K": [1.6, 1.6, 1.6, 1.6], "900 K": [1.6, 1.6, 1.6, 1.6]}, "seebeck_mass_in_electron_masses": {"300 K": [2.8, 2.8, 2.7, 2.4], "600 K": [2.5, 2.5, 2.5, 2.4], "900 K": [2.5, 2.5, 2.5, 2.4]}, "highest_power_factor_over_relaxation_time_1e10_W_per_m_K2_s": {"300 K": 11, "600 K": 29, "900 K": 48}, "doping_at_that_power_factor_per_cm3": {"300 K": 3e+20, "600 K": 8e+20, "900 K": 1e+21}, "seebeck_coefficient_at_that_power_factor_microvolt_per_K": {"300 K": -144, "600 K": -145, "900 K": -168}, "gap_of_these_bands_eV": 6.12}, "ground_state": {"method": "r²SCAN", "program": "dft", "energy_above_hull_meV_per_atom": 21, "magnetic_order": "none"}, "notes_on_the_results": {"notes": ["The bands have a gap of 6.12 eV, against a gap of 6.13 eV without spin–orbit coupling.", "Within 0.3 eV of their bottom, the conduction bands have minima at the zone-boundary point k = (0, 0, 1.5) (one valley, shared by 2 bands). Here k is in the reciprocal axes of the conventional cell. Valleys with a barrier of under 15 meV between them count as one.", "The highest power factor is sought among the dopings of 10¹⁷ to 10²¹ per cm³ that give the coefficient the carriers' own sign, and leave the Fermi level within 0.5 eV of the gap. At 900 K it is still rising at one of those limits."]}, "run_times": {"this_property": ["r²SCAN+SOC single point with band energies, 2 runs (13 atoms, 108 k-points): 8 s (bands at 32 k-points) and 28 s (bands at 65 k-points) on 16 vCPUs.", "BoltzTraP2, band interpolation and Boltzmann transport (13 atoms, 12 bands, 73 irreducible k-points): 7 s on 4 vCPUs (AMD EPYC).", "BoltzTraP2, band interpolation and search for valleys (13 atoms, 12 bands, 73 irreducible k-points): 3 s on 4 vCPUs (AMD EPYC).", "Together these used 10 vCPU-minutes."]}}